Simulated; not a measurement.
{"defect": "interstitial Na", "place": "2.9 Å into the amorphous SiO₂ from interface 2, Si₃N₄ under SiO₂", "stack": "SiO₂ on Si₃N₄", "series": ["interstitial Na in a stack of SiO₂ on Si₃N₄, by its depth at interface 2, Si₃N₄ under SiO₂"], "model": "The clean cell has 264 atoms and is 11.3 × 11.3 Å in the plane. It repeats 14 Å of amorphous Si₃N₄ and 12 Å of amorphous SiO₂, with no vacuum. The two glasses are one small, fully bonded network, of about 2.8 g/cm³ in the nitride and 2.3 in the oxide. 7% of the nitride's atoms are H, which its band edges and permittivity leave out. The cell is one of 48 networks that were annealed by switching bonds under a model of springs, with 11 H atoms on chosen sorts of site. The learned potential PET-MAD relaxed the lowest, and r²SCAN chose among eight for a low energy, a clean gap and a usual density. The cell was aged until 47 anneals and pushes with PET-MAD proposed nothing that r²SCAN put 0.01 eV lower. r²SCAN then relaxed its atoms and its period. A real interface has many local structures, and this is only one.", "method": "Plane-wave PAW DFT in our DFT code, with waves that fade out about a cutoff of 510 eV and end at 561, the one k-point (¼, ¼, ¼) and 0.01 eV of Gaussian smearing. The meta-GGA r²SCAN and the screened hybrid HSE06 each relaxed all the atoms, at a fixed lattice. The learned potential PET-MAD, which knows no charge, relaxed 114 starts near this site and proposed 14 forms. Rough neutral single points, and then the relaxed states' orbitals, suggested which charges could be stable with the Fermi level between about -1.6 and 5.1 eV on HSE06's scale below. No charge past ±4 was tried, nor past ±2 in a cell that differs from the clean one only by an O atom or an added H. r²SCAN relaxed the likeliest forms, and some that were built by rule, with the charge +1 or 0. In each charge that it held, it also relaxed any new form among the lowest two that another learned potential found from those forms and 32 or more distortions. That search had two rounds, whose starts and forms are counted together, repeats included. The second had more and other distortions, and handed up to twice as many forms to r²SCAN. HSE06 relaxed the lowest of them and further starts, with the charge +1 or 0. Each charge's lowest state was then solved again, in every functional, with a free spin and a search for lower electronic states. A charge counts only if it stays at the defect. Its periodic images are removed by this study's own solution of Komsa and Pasquarello's model, with a Gaussian charge and a fitted dipole between layers of calculated permittivity, lined up at the far atoms. As a check, HSE06 relaxed each state again in a cell of twice the area, without that search. A layer's band edges are calculated apart, in the same functional on a k-mesh, and lined up by the potential at its inner atoms. They are the bulk material's, and lack a thin layer's confinement, though a monolayer's are those of the lone sheet. A crystal's have r²SCAN's shift from spin–orbit coupling, which nothing else has, and a glass's lie in the tails of its bands. No energy has vibrations or temperature.", "known_errors": "Against 10 measured levels of dangling bonds at Si and SiC under SiO₂, HSE06 was 0.58 eV off on average (28% of the gap). That failed our check, as it did no better between like cases than predicting no change. On Si its +1/0 levels were on average 0.31 eV too low (28%), and its 0/−1 levels 0.13 eV too high (12%). On SiC those of a C adatom over a second-layer C, which may not be the measured centre, were 2.01 eV too high (62%). Against 46 measured levels of main-group defects in bulk crystals, placed in the middle of such stacks' channels, HSE06 gave a value for 43, and was 0.13 eV off on average (7% of the gap). That missed our marks, but beat predicting no change between like cases. Against 24 measured levels of transition metals placed likewise, HSE06 was 0.18 eV off on average (13% of the gap). That passed our check. Against 9 measured levels in insulators, which are less surely assigned, HSE06 gave a value for 7, and was 0.54 eV off on average (8% of the insulator's calculated gap), mostly too low. That missed our marks, but beat predicting no change between like cases. Against 36 measured valence offsets at insulators, HSE06 was 0.73 eV off on average (36% of their size), mostly too low. That missed our marks, but beat predicting no change between like cases. HSE06's isotropic hyperfine couplings were a median of 22% from 9 measured ones. That missed our marks, but beat predicting no change between like cases. This stack's HSE06 barrier for holes from amorphous Si₃N₄ into amorphous SiO₂, as a mean over its interfaces, is 0.28 eV (11%) under one laboratory's measurement. At the nitride's K centre (a dangling bond on Si with three N behind it), HSE06 had the neutral's spin on that Si, as measured, at 6 of 6 sites, and the measured negative U at 2 of 6 sites (with no value at 1). The mean of its two levels was 1.22 eV too low (27% of the gap). This is no independent check. A 4×4 k-mesh moved r²SCAN's formation energies of seven defects by up to 0.03 eV (about 1%) in a stack on Si that is 12 Å wide, and a Si vacancy's by 0.18 eV (about 5%) in one of 11 Å. The search for forms had one round unless the method says two, and it can miss a lower one, above all in a glass. After one round, a harder search put some charge over 0.1 eV lower in r²SCAN in 18 of 70 random defects, by 0.55 eV on average (19% of those formation energies) and up to 1.3. After two, a third round did so in 8 of 50 others, by 0.47 eV on average (23% of those formation energies) and up to 1.0. A state with fewer than two unpaired electrons had our DFT code's light search for lower electronic states, and its standard one lowered none of 180 such states. In 139 defects, VASP's r²SCAN levels on the same structures differed by 0.02 eV on average (0.8% of the first layer's HSE06 gap).", "notes": ["None of the other charges that were tried gave HSE06 a deep level in that range. This cell can't show a shallow level.", "The defect may have further levels in its own layer's wider gap, since a charge whose orbital lies in the bands of amorphous Si₃N₄ can't be kept on it here."], "conventions": "Edges, levels and orbitals count from each functional's own valence edge of amorphous Si₃N₄, where that layer comes nearest to the defect. A formation energy has the Fermi level there, and exchanges atoms with bcc Na. A solid element has its r²SCAN structure, a dense k-mesh, and no spin unless it's Cr, Mn, Fe, Co or Ni. A hybrid's energy for a metal is a doubtful zero, as the program often warned there of an unstable state, and its search lowered Co and Ni by 0.1 to 0.3 eV an atom. Atoms keep their numbers in the clean stack. The near atoms' places count from the defect's centre, with z across the layers. Each is at its periodic image nearest that, so a bond may cross the cell's edge. An IAO charge is an atom's charge in our DFT code's intrinsic atomic orbitals.", "band_edges_eV": {"HSE06": {"amorphous Si₃N₄": {"valence": 0.0, "conduction": 4.44}, "amorphous SiO₂": {"valence": -2.35, "conduction": 5.13}}, "HISS": {"amorphous Si₃N₄": {"valence": 0.0, "conduction": 5.27}, "amorphous SiO₂": {"valence": -2.56, "conduction": 5.98}}, "TASK": {"amorphous Si₃N₄": {"valence": 0.0, "conduction": 4.51}, "amorphous SiO₂": {"valence": -2.3, "conduction": 6.2}}, "r²SCAN": {"amorphous Si₃N₄": {"valence": 0.0, "conduction": 3.55}, "amorphous SiO₂": {"valence": -2.12, "conduction": 4.24}}}, "lowest held charges as the Fermi level rises through the gap of amorphous Si₃N₄": {"HSE06": ["+1"], "HISS": ["+1"], "TASK": ["+1"], "r²SCAN": ["+1"]}, "charge_states": [{"charge": "+1", "formation_energy_eV": {"HSE06": -3.51, "HISS": -4.08, "r²SCAN": -3.09}, "in_HSE06": {"net_spin_moment_mu_B": 0, "atoms": [{"atom": "Na265", "bonds_angstrom": {"O206": 2.371, "O216": 2.543, "O218": 2.56, "O240": 2.63, "O228": 2.652, "O237": 2.729}, "iao_charge": 0.84}], "new_bonds_angstrom": {"O206–Na265": 2.37, "O216–Na265": 2.54, "O218–Na265": 2.56, "O228–Na265": 2.65, "O237–Na265": 2.73, "O240–Na265": 2.63}, "largest_move_of_a_host_atom_angstrom": {"within 5 Å": 0.09, "beyond": 0.04}, "included_correction_for_periodic_images_eV": 0.2, "near_atoms_angstrom": {"Na265": [0.0, 0.0, 0.0], "O206": [0.03, 1.86, -1.47], "O216": [-2.41, -0.34, 0.74], "O218": [0.13, -2.25, -1.21], "O240": [2.04, -0.42, -1.61], "O228": [1.98, 1.25, 1.24], "O237": [-0.42, 2.52, 0.95], "O215": [-1.18, -2.47, 1.12], "Si189": [0.27, 3.12, -0.39], "Si116": [1.52, -1.92, -2.07], "Si130": [-2.23, -1.5, 1.91], "O231": [2.19, -2.22, 1.2], "Si187": [-0.5, -3.32, -0.08], "N29": [0.19, 1.04, 3.28], "Si149": [-0.6, 2.41, 2.57], "Si179": [1.82, 1.13, 2.86], "Si145": [-0.57, 2.0, -3.01]}}, "change of HSE06's formation energy in a cell of twice the area, eV": -0.01, "higher_forms_without_the_electronic_search": {"r²SCAN": [{"eV_higher": 0.81, "net_spin_moment_mu_B": 0, "new_bonds_angstrom": {"N20–Na265": 2.61, "N57–Na265": 2.4, "O215–Na265": 2.28, "O231–Na265": 2.22, "O250–Na265": 2.34, "O260–Na265": 2.29}}]}}], "charges_tried_and_not_held": {"HSE06": {"0": "the charge or a change of bonds went elsewhere in the stack"}, "r²SCAN": {"0": "the charge or a change of bonds went elsewhere in the stack"}}, "agreement_of_the_functionals": {"formation_energies_of_one_sign": "1 of 1"}, "run_times": ["r²SCAN relaxation in our DFT code (264 atoms): 37 s on 16 vCPUs (AMD EPYC).", "search of the defect's forms with the learned potential PET-MAD, 2 runs (265 atoms): 825 to 1,002 s each on 16 vCPUs (AMD EPYC).", "r²SCAN single point with a search for lower states in our DFT code (264 atoms): 89 s on 16 vCPUs (AMD EPYC).", "r²SCAN rough single points on the proposed forms in our DFT code, 2 runs (265 atoms): 93 to 147 s each on 16 vCPUs (AMD EPYC 9755, Intel Xeon 6975P-C).", "r²SCAN relaxation in our DFT code, 6 runs (265 atoms): 11 to 24 s each on one H100.", "relaxations with a learned potential, and not DFT, 2 runs (265 atoms): 9 to 12 s each on one shared H100.", "r²SCAN single point with a search for lower states in our DFT code (265 atoms): 13 s on one H100.", "HSE06 relaxation in our DFT code (264 atoms): 22 s on one H200.", "HSE06 single point with a search for lower states in our DFT code (264 atoms): 29 s on one H200.", "HSE06 relaxation in our DFT code, 3 runs (265 to 529 atoms): 17 to 40 s each on one H100.", "HSE06 single point with a search for lower states in our DFT code (265 atoms): 29 s on one H100.", "HISS single point with a search for lower states in our DFT code (265 atoms): 46 s on one H100.", "HISS single point with a search for lower states in our DFT code (264 atoms): 62 s on one H200.", "TASK single point with a search for lower states in our DFT code (265 atoms): 13 s on one H100.", "TASK single point with a search for lower states in our DFT code (264 atoms): 92 s on 16 vCPUs (AMD EPYC).", "HSE06 relaxation in our DFT code (528 atoms): 490 s on 60 vCPUs (Intel Xeon)."]}